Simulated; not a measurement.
{"formula": "HfGe2O6", "space_group": "C2/c", "property": "point defect", "of": {"defect": "interstitial O"}, "method": {"name": "HSE06 supercell at one k-point, with the atoms held where r²SCAN left them after a search in PBEsol, and corrected for its size", "program": "VASP 6.6.1, with our DFT code for the band gap and the permittivities, and pydefect 0.10.1 for the correction", "known_error": "This sort of defect wasn't checked systematically, but donors' levels deeper than 0.1 eV were 0.3 eV from measured ones on average, and anion vacancies' 0.5 eV."}, "notes": ["Charges from +2 to −2 were calculated, in a supercell of 72 atoms whose images lie 10.2 Å apart. There, at one mean-value k-point, away from Γ, VASP relaxed 18 defect structures with PBEsol, and then, with r²SCAN, the best at each charge that the defect held. A relaxation stops, often at its first step in the second functional, once it is predicted to gain under 4 meV more in the first or 8 meV in the second, and that gain is counted. One that runs out of steps may have up to 50 meV left. The size correction (after Kumagai and Oba) uses a static permittivity of 7.5 to 9.1 by axis.", "Each charge's spin was chosen at a k-point that splits degenerate levels, and in PBEsol unless another came close there, so a higher one may be the true one. Only its likeliest places were calculated, so a lower one may have been missed. Only the nearest neighbours are listed, so longer bonds may be left out.", "The remaining notes are on the crystal's structure and ground state.", "The gap in r²SCAN is typically 20 to 30% too narrow, by our tests."], "caution": "Some of these results are doubtful; see the notes after them.", "structure": {"cell": {"a": 10.187, "b": 9.296, "c": 5.649, "beta": 109.46}, "sites": [["Hf", "4e", 0, 0.107, 0.25], ["Ge", "8f", 0.2012, 0.417, 0.2505], ["O", "8f", 0.1147, 0.0627, 0.6298], ["O", "8f", 0.134, 0.4913, 0.953], ["O", "8f", 0.1456, 0.2405, 0.2303]], "relaxed_in": "r²SCAN", "starting_structure": "a calculated one from the Alexandria database"}, "values": {"host_band_gap_eV": 5.96, "stable_charges": [2, 1, 0, -2], "further_charges_may_be_stable": true, "transition_levels": [{"charges": "+2/+1", "above_valence_band_eV": 1.56, "below_conduction_band_eV": 4.4}, {"charges": "+1/0", "above_valence_band_eV": 1.62, "below_conduction_band_eV": 4.34}, {"charges": "0/-2", "above_valence_band_eV": 3.39, "below_conduction_band_eV": 2.58}]}, "ground_state": {"method": "r²SCAN", "program": "our DFT code", "energy_above_hull_meV_per_atom": 63, "magnetic_order": "none"}, "notes_on_the_results": {"notes": ["VASP then ran HSE06 on five of the defect's structures and on the perfect cell, with the atoms held. Those are the states that were stable in r²SCAN or might become so, and the hybrid hasn't tested any other charge. The valence-band top is the perfect cell's highest level, moved by r²SCAN's step from its k-point to the true top, and the gap of 6.0 eV is HSE06's by our DFT code. These values leave out spin–orbit coupling, which hardly changes the ground state's gap.", "As the Fermi level rises through the gap, the defect's charge goes from +2 to +1, then 0, then −2. (+2/+1) lies 1.56 eV above the valence-band top and 4.40 eV below the conduction-band bottom. (+1/0) lies 1.62 eV above the valence-band top and 4.34 eV below the conduction-band bottom. (0/−2) lies 3.39 eV above the valence-band top and 2.58 eV below the conduction-band bottom. It takes more than one electron at once, but there the charge −1 lies 0.10 eV higher, so near that a negative U isn't shown.", "Counting from the valence-band top, the study from r²SCAN's energies, in the same gap, has (+2/+1) at 1.47 eV; (+1/0) at 1.55 eV; (0/−2) at 3.23 eV.", "At a charge of −2, it has 2 Ge at 1.86 Å, and one O atom has moved 0.8 Å away from it. At a charge of 0, it has 1 O at 1.49 Å. At a charge of +1, with one unpaired electron and 93% of the atoms' spin on two O, it has 1 O at 1.38 Å, and one Ge atom has moved 1.2 Å away from it. At a charge of +2, with two unpaired electrons and 93% of the atoms' spin on two O, it has 1 O at 1.24 Å, and one Ge atom has moved 1.0 Å away from it.", "At a charge of +1, HSE06 leaves a force of 1.7 eV/Å, net of any in the perfect cell, on an atom, so that state might gain up to some tenths of an eV by relaxing.", "At a charge of +2 at least one starting structure didn't settle, or rearranged the whole cell, and is left out.", "The charge +1 is stable by only 0.03 eV, which is within this method's error, so it may not be stable at all. HSE06 often makes so wide a gap too narrow, by a few tenths of an eV or, in the widest, by over 2 eV, so levels may lie further from one edge or both than is given, and one just inside the true gap may be missed."]}, "run_times": {"this_property": ["Our DFT code, r²SCAN single point (18 atoms, 36 k-points): 16 s on 4 vCPUs (Intel Xeon Platinum 8259CL).", "Our DFT code, HSE06 single point (18 atoms, 24 k-points): 44 s on 16 vCPUs (AMD EPYC).", "Our DFT code, r²SCAN single point with band energies (18 atoms, 75 k-points, bands at 4 k-points): 16 s on 4 vCPUs (AMD EPYC).", "Our DFT code, r²SCAN DFPT Γ-point phonons, permittivity and Born charges with their ground state (18 atoms, 36 k-points, further k-points of its own for the field's response): 46 s on 16 vCPUs (AMD EPYC).", "pydefect, finite-size charge corrections, 21 runs: 2 to 4 s each on 4 vCPUs (AMD EPYC), summing to 60 s.", "Its runs, timed or not, include those on the perfect crystal, and the semilocal search for the defect's structures."]}}